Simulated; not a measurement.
{"formula": "CuNbS3", "space_group": "Pnma", "property": "point defect", "of": {"defect": "interstitial H"}, "method": {"name": "HSE06 supercell at one k-point, with the atoms held where r²SCAN left them after a search in PBEsol, and corrected for its size", "program": "VASP 6.6.1, with our DFT code for the band gap and the permittivities, and pydefect 0.10.1 for the correction"}, "notes": ["Only its likeliest places were calculated, so a lower one may have been missed. Only the nearest neighbours are listed, so longer bonds may be left out.", "The remaining notes are on the crystal's structure and ground state.", "r²SCAN puts Cu's and Ag's filled d levels too high, so such a compound's gap is typically 0.6 to 1.1 eV too narrow, and can close."], "caution": "Some of these results are doubtful; see the notes after them.", "structure": {"cell": {"a": 9.542, "b": 3.512, "c": 11.926}, "sites": [["Cu", "4c", 0.2287, 0.25, 0.2132], ["Nb", "4c", 0.3944, 0.25, 0.8657], ["S", "4c", 0.277, 0.25, 0.3988], ["S", "4c", 0.4182, 0.25, 0.0986], ["S", "4c", 0.4157, 0.25, 0.6748]], "relaxed_in": "r²SCAN", "starting_structure": "a calculated one from the Open Quantum Materials Database"}, "values": {"host_band_gap_eV": 1.01, "stable_charges": [1, 0], "transition_levels": [{"charges": "+1/0", "above_valence_band_eV": null, "below_conduction_band_eV": null}]}, "ground_state": {"method": "r²SCAN", "program": "our DFT code", "energy_above_hull_meV_per_atom": 0, "magnetic_order": "none"}, "notes_on_the_results": {"notes": ["Charges from +1 to −1 were calculated, in a supercell of 60 atoms whose images lie 9.5 Å apart. There, at one mean-value k-point, away from Γ, VASP relaxed twelve defect structures with PBEsol, and then, with r²SCAN, the best at each charge that the defect held. A relaxation stops, often at its first step in the second functional, once it is predicted to gain under 4 meV more in the first or 8 meV in the second, and that gain is counted. One that runs out of steps may have up to 50 meV left. The size correction (after Kumagai and Oba) uses a static permittivity of 9 to 55 by axis, from our DFT code's perturbation theory with r²SCAN. That functional gives this crystal a direct gap of only 0.54 eV, so the permittivity is a rough one, from a coarse k-mesh that avoids the points of high symmetry.", "VASP then ran HSE06 on three of the defect's structures and on the perfect cell, with the atoms held. Those are the states that were stable in r²SCAN or might become so, and the hybrid hasn't tested any other charge. The valence-band top is the perfect cell's highest level, moved by r²SCAN's step from its k-point to the true top, and the gap of 1.0 eV is HSE06's by our DFT code.", "A carrier that is widely spread in r²SCAN isn't shown to be localised in the hybrid. In so small a cell its exchange with itself and the size correction then make its level too deep, so that isn't settled.", "As the Fermi level rises through the gap, the defect's charge goes from +1 to 0. (+1/0) isn't settled, and came out 0.65 eV above the valence-band top and 0.36 eV below the conduction-band bottom. No negative state was found to be stable in the gap (though the crossing (0/−1) lies only 0.02 eV inside the conduction band).", "Counting from the valence-band top, the study from r²SCAN's energies, in the same gap, has (+1/0) at 0.91 eV.", "At a charge of +1, it has 1 S at 1.36 Å. At a charge of 0, with one unpaired electron and 86% of the atoms' spin on three Nb, it has 1 S at 1.36 Å."], "on_the_method": {"known_error": "This sort of defect wasn't checked systematically, but donors' levels deeper than 0.1 eV were 0.3 eV from measured ones on average, and anion vacancies' 0.5 eV."}}, "run_times": {"this_property": ["Our DFT code, r²SCAN single point (20 atoms, 24 k-points): 18 s on 4 vCPUs (Intel Xeon).", "Our DFT code, HSE06 single point with band energies (20 atoms, 48 k-points, bands at 3 k-points): 2.5 min on 32 vCPUs (Intel Xeon).", "Our DFT code, r²SCAN single point with band energies (20 atoms, 48 k-points, bands at 4 k-points): 21 s on 4 vCPUs (Intel Xeon).", "Our DFT code, r²SCAN DFPT permittivity and Born charges with their ground state (20 atoms, 24 k-points): 5.8 min on 16 vCPUs (Intel Xeon).", "Our DFT code, r²SCAN DFPT Γ-point phonons with their ground state (20 atoms, 24 k-points): 45 min on 16 vCPUs (Intel Xeon).", "pydefect, finite-size charge corrections, 14 runs: 2 to 4 s each on 4 vCPUs (AMD EPYC), summing to 32 s.", "Its runs, timed or not, include those on the perfect crystal, and the semilocal search for the defect's structures."]}}